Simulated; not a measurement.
{"formula": "Ca2Ge7O16", "space_group": "P-4b2", "property": "surface energy and band edges", "of": {"face": "(1 0 0)", "terminations": ["GeO2, with O at 0.32 Å beneath it as cut", "O, with GeO at 0.45 Å beneath it as cut"]}, "method": {"name": "r²SCAN on a slab", "program": "dft"}, "notes": ["The cut breaks 7.6 Ge–O (1.76 to 1.92 Å) and 5.7 Ca–O (2.29 to 2.51 Å) bonds per nm², for the two new faces together.", "The slab's two sides differ, so its energy and stress are their means, and any pair of numbers is in the order of the terminations.", "The slab is bare and stoichiometric. A learned potential (PET-OMat) chose its cut.", "The remaining notes are on the crystal's structure and ground state.", "The gap in r²SCAN is typically 20 to 30% too narrow, by our tests."], "caution": "Some of these results are doubtful; see the notes after them.", "structure": {"cell": {"a": 11.372, "c": 4.651}, "sites": [["Ca", "4g", 0.1648, 0.6648, 0], ["Ge", "2d", 0, 0.5, 0.5], ["Ge", "4g", 0.3664, 0.8664, 0], ["Ge", "8i", 0.0666, 0.1875, 0.4904], ["O", "8i", 0.001, 0.3833, 0.2519], ["O", "8i", 0.0279, 0.2806, 0.7759], ["O", "8i", 0.0678, 0.8598, 0.3387], ["O", "8i", 0.1698, 0.2343, 0.2311]], "relaxed_in": "r²SCAN", "starting_structure": "a measured one from the Crystallography Open Database", "slab": {"atoms": 100, "thickness_A": 22.7, "surface_cell": {"a": 4.65, "b": 11.37, "gamma": 90.0}}}, "values": {"mean_surface_energy_J_per_m2": null, "ionisation_energy_eV": null, "electron_affinity_eV": null}, "ground_state": {"method": "r²SCAN", "program": "dft", "energy_above_hull_meV_per_atom": 2, "magnetic_order": "none"}, "notes_on_the_results": {"notes": ["As cut, the slab has an electric field inside, from a polar cut or from charge that passes between its sides, and it wasn't relaxed. Another termination of this face needn't have one. Such a field tilts a slab's levels, and makes its energy depend on its thickness. So its figures are unreliable, and none is given as a value."], "on_the_method": {"known_error": "None applies, since it gives no value."}}, "run_times": {"this_property": ["The learned potential PET-OMat, first guess at the structure, which DFT may not use (50 atoms): 13 s on 4 vCPUs (Intel Xeon).", "The learned potential PET-OMat, screening and relaxations of candidate slabs, 4 runs: from 3.4 min (at most 128 atoms, 1 face) to 10 min (at most 200 atoms, 7 faces) on 16 vCPUs, summing to 23 min.", "r²SCAN single point, 14 runs: from 15 s (100 atoms, 3 k-points, cell with vacuum) to 21 min (250 atoms, 20 k-points, cell with vacuum) on 16 vCPUs, summing to 48 min.", "r²SCAN single point, 4 runs (50 atoms): from 43 s (6 k-points, cell with vacuum) to 74 s (30 k-points) on 4 vCPUs, summing to 4.2 min.", "r²SCAN relaxation in a fixed cell (150 atoms, 4 k-points, cell with vacuum, 5 steps): 7 s on one H100 GPU.", "r²SCAN relaxation in a fixed cell, 5 runs (cell with vacuum): from 33 s (50 atoms, 8 k-points, 6 steps) to 4.7 min (250 atoms, 4 k-points, 6 steps) on 16 vCPUs (AMD EPYC), summing to 9.3 min.", "r²SCAN single point with band energies, 3 runs (cell with vacuum): from 3.1 min (100 atoms, 10 k-points, bands at 22 k-points) to 8.9 min (250 atoms, 4 k-points, bands at 12 k-points) on 16 vCPUs (AMD EPYC), summing to 16 min.", "r²SCAN single point with band energies, 2 runs (50 atoms, bands at 1 k-point): 31 s (8 k-points) and 39 s (12 k-points) on 4 vCPUs (AMD EPYC).", "HSE06 single point with band energies (50 atoms, 8 k-points, bands at 1 k-point): 95 s on 16 vCPUs (AMD EPYC).", "HSE06 single point (150 atoms, 2 k-points, cell with vacuum): 2.3 h on 32 vCPUs (Intel Xeon).", "HSE06 single point, 2 runs (cell with vacuum): 10 min (50 atoms, 6 k-points) and 51 min (100 atoms, 3 k-points) on 16 vCPUs (AMD EPYC).", "Together these used 115 vCPU-hours and 7 s of an H100.", "These runs were for 4 cuts of its faces together."]}}